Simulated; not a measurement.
{"formula": "KPuO2(NO3)3", "space_group": "C2/c", "property": "Bader charges", "method": {"name": "r²SCAN+U (U = 1 eV on Pu), with Bader's analysis of the density", "program": "our DFT code", "known_error": "In our tests on over 100 crystals, our DFT code's and VASP's mean charges of an element differed by 0.01 e in the median, and by about 0.3 e at most, in perchlorates, where our DFT code's match a calculation with all the electrons."}, "notes": ["Sites are numbered by element in the order of the structure's list, and are given only where an element's atoms differ by 0.05 e or more.", "A Bader charge is not an oxidation state: in a salt it's usually smaller, and in an alloy it also counts how the atoms share the space.", "Our own script averages the atoms' charges, and gives any maximum of the density on a bond between two like atoms of a non-metal or metalloid to those atoms.", "The values leave out spin–orbit coupling.", "The remaining notes are on the crystal's structure and ground state.", "r²SCAN+U can choose the wrong magnetic order, or give one to a crystal that really has none."], "caution": "The crystal's structure or ground state is in some doubt; see the notes after the results.", "values": {"mean_charges_e": {"K": 0.92, "Pu": 2.75, "N": 0.89, "O": -0.58}, "charges_of_unlike_sites_e": {"O1": -0.47, "O2": -0.56, "O3": -0.57, "O4": -0.75, "O5": -0.57, "O6": -0.47}, "mean_basin_volumes_Å3": {"K": 20.6, "Pu": 14.3, "N": 6.1, "O": 15.5}}, "structure": {"cell": {"a": 13.574, "b": 9.328, "c": 7.929, "beta": 116.43}, "sites": [["K", "4c", 0.25, 0.25, 0], ["Pu", "4e", 0, 0.2419, 0.25], ["N", "4e", 0, 0.5512, 0.25], ["N", "8f", 0.1613, 0.0833, 0.5687], ["O", "4e", 0, 0.6813, 0.25], ["O", "8f", 0.0716, 0.4785, 0.3847], ["O", "8f", 0.0947, 0.0213, 0.4175], ["O", "8f", 0.0963, 0.2424, 0.1623], ["O", "8f", 0.1495, 0.2183, 0.5747], ["O", "8f", 0.2314, 0.0177, 0.6992]], "relaxed_in": "r²SCAN+U (U = 1 eV on Pu)", "starting_structure": "a guess, made by putting other elements into another crystal's structure, and relaxing or resizing it with learned potentials"}, "ground_state": {"method": "r²SCAN+U", "program": "our DFT code", "energy_above_hull_meV_per_atom": 0, "magnetic_order": "ferromagnetic", "kind_of_order_is_decided_in_this_method": false}, "notes_on_the_results": {"notes": ["The remaining notes are on the crystal's structure and ground state.", "The ground state's moments on plutonium are the spins alone, without the orbital moments that spin–orbit coupling brings. The real moments on plutonium, and their order, may be quite different, or they may vanish.", "The magnetic order is undecided, since the lowest states are too close to rank with confidence."]}, "run_times": {"this_property": ["Our DFT code, r²SCAN+U single point with Bader charges (32 atoms, 80 k-points, spin-polarised): 95 s on 16 vCPUs (Intel Xeon)."]}}